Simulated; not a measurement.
{"material": "amorphous Dy₀.₉Si₀.₁O₁.₅₅ on GaN", "family": "amorphous insulators on GaN and silicon carbide", "design": {"channel": "GaN", "host": "Dy", "guest": "Si", "share": 0.1, "nitrogen": 0}, "what": "one cell of amorphous Dy₀.₉Si₀.₁O₁.₅₅", "formula": "Dy36O62Si4", "method": "Quenched from the melt with the learned potential PET-MAD, which also gave the vibrations, and relaxed with its cell in r²SCAN (our DFT code). The gap with vibrations is from one snapshot, so its difference from the gap at rest is noisy. A gap is at Γ. It passes over one filled level for every 20 anions, and up to as many empty ones that are spread over fewer than ten atoms. The optical permittivity is from r²SCAN in VASP.", "check_against_measurements": {"summary": "Barriers for holes were compared with 18 photoemission values from three groups, mostly of simple oxides on GaN. A change of insulator within one group's values was 0.63 eV off, against 1.03 eV for predicting no change, but among the metal oxides alone it was hardly better than predicting no change. Barriers for electrons failed the same check (1.6 eV off, no better than no change), and oxynitrides, the interface's own dipole and the other properties are unchecked.", "properties": {"barrier for holes": {"bar": "missed, with an error in a change of 0.63 eV, where 0.5 was allowed and predicting no change gives 1.03", "least_change_taken_as_resolved": "0.65 eV"}}, "failed": {"barrier for electrons": "an error in a change of 1.63 eV, against a bar of 0.50 and 1.60 for predicting no change"}}, "known_limit": "Against 12 measured cases on GaN and SiC, ten of this method's conduction edges were within about 0.8 eV, as often high as low. MgO's was about 3 eV too low, and that of an oxide of Al and Ti 1.5 eV too high. So a change in the barrier for electrons between insulators was no better than predicting none. Where our DFT code holds a lanthanide's 4f shell in the core, it uses pslibrary's PAW files with an added f projector. That projector was set by agreement with VASP, so a repeat in VASP isn't wholly independent.", "caveats": ["The learned potential treated Dy as Y. DFT has Dy with its 4f shell in the core, so the edges leave out any 4f levels.", "By our own rule, a cell is partly crystallised if its cations' strongest Bragg peak is over half a perfect crystal's. Glassy ones have 0.15 to 0.4 of it, and some lie between.", "The hybrid's gaps of these glasses can miss those of real films by about 2 eV either way. Silica's is 9.9 eV against a measured 8.9 (Afanas'ev and Stesmans, 2000), and MgO's barriers on GaN are 2.3 eV for holes and 0.1 for electrons, against a measured 1.2 and 2.8 (Supardan and colleagues, 2019)."], "quench_ps": 13.8, "partly_crystallised": false, "density_g_cm3": 7.453, "optical_permittivity_zz": 3.598, "gap_ev": {"r2scan": 3.86, "hse06": 4.84, "dielectric_dependent_pbe0": 5.821, "dielectric_dependent_pbe0_with_vibrations": 5.604}, "cations": {"Dy": {"anions_around": 6.028, "median_bond_angstrom": 2.273}, "Si": {"anions_around": 4.0, "median_bond_angstrom": 1.639}}, "largest_force_left_ev_angstrom": 0.04, "structure_from_learned_potential": {"lattice_angstrom": [[11.592, 0.0, 0.0], [0.0, 11.592, 0.0], [0.0, 0.0, 11.592]], "sites_fractional": [["O", 0.2178, 0.8743, 0.3405], ["Dy", 0.2618, 0.2276, 0.3987], ["Dy", 0.6343, 0.1642, 0.408], ["Dy", 0.2738, 0.5224, 0.2099], ["O", 0.9224, 0.0832, 0.9913], ["O", 0.8871, 0.3063, 0.775], ["O", 0.6899, 0.0487, 0.0512], ["Dy", 0.815, 0.1792, 0.1182], ["Dy", 0.0487, 0.6589, 0.9601], ["Dy", 0.5348, 0.4182, 0.0781], ["O", 0.2176, 0.9847, 0.0176], ["O", 0.0222, 0.3414, 0.5836], ["Dy", 0.9546, 0.5621, 0.4474], ["Dy", 0.2614, 0.3386, 0.9261], ["O", 0.8756, 0.6009, 0.6113], ["O", 0.1234, 0.352, 0.7832], ["O", 0.7663, 0.5312, 0.4058], ["O", 0.7049, 0.5184, 0.0698], ["Dy", 0.1936, 0.4602, 0.6304], ["O", 0.505, 0.6494, 0.8423], ["Dy", 0.2374, 0.839, 0.1416], ["Dy", 0.708, 0.5258, 0.5841], ["O", 0.0773, 0.8745, 0.5994], ["O", 0.6889, 0.0794, 0.7998], ["O", 0.8848, 0.5825, 0.8955], ["Dy", 0.7798, 0.6893, 0.0469], ["O", 0.5242, 0.2554, 0.764], ["Dy", 0.8715, 0.7212, 0.752], ["O", 0.0803, 0.1171, 0.4699], ["Dy", 0.805, 0.9639, 0.9141], ["O", 0.4532, 0.2292, 0.4018], ["O", 0.0422, 0.1492, 0.7269], ["Dy", 0.3428, 0.6041, 0.9324], ["O", 0.5789, 0.0846, 0.574], ["O", 0.6063, 0.9904, 0.3142], ["O", 0.9537, 0.6466, 0.1314], ["O", 0.9965, 0.1737, 0.2357], ["Dy", 0.0852, 0.0839, 0.9188], ["O", 0.9639, 0.4088, 0.3243], ["O", 0.2276, 0.7444, 0.9786], ["O", 0.8131, 0.1551, 0.5427], ["Si", 0.0128, 0.2882, 0.7157], ["Dy", 0.9332, 0.2391, 0.4142], ["O", 0.6269, 0.3397, 0.5397], ["Si", 0.0175, 0.7268, 0.2275], ["O", 0.1672, 0.218, 0.0283], ["Dy", 0.0747, 0.0099, 0.3029], ["O", 0.3091, 0.0963, 0.7609], ["O", 0.066, 0.7111, 0.7717], ["Dy", 0.7129, 0.2409, 0.6863], ["O", 0.755, 0.8785, 0.5242], ["O", 0.1497, 0.6684, 0.2432], ["Dy", 0.391, 0.9564, 0.3785], ["O", 0.3286, 0.3434, 0.5656], ["O", 0.3987, 0.7994, 0.4884], ["O", 0.1315, 0.9364, 0.8025], ["O", 0.2247, 0.3518, 0.261], ["O", 0.5016, 0.8577, 0.7683], ["O", 0.9008, 0.9862, 0.3703], ["Dy", 0.4246, 0.7055, 0.6467], ["O", 0.4553, 0.0099, 0.9817], ["O", 0.8934, 0.3508, 0.0816], ["O", 0.8438, 0.9159, 0.7312], ["O", 0.2557, 0.0918, 0.2757], ["O", 0.4208, 0.2539, 0.0385], ["Dy", 0.0611, 0.3294, 0.1615], ["Dy", 0.6553, 0.942, 0.6656], ["Dy", 0.908, 0.9862, 0.5613], ["Dy", 0.5642, 0.1581, 0.9306], ["O", 0.6479, 0.8097, 0.9457], ["O", 0.5747, 0.411, 0.2624], ["Dy", 0.5764, 0.9197, 0.1239], ["Dy", 0.7675, 0.8637, 0.3438], ["O", 0.3999, 0.9178, 0.1898], ["Dy", 0.3276, 0.1091, 0.1057], ["O", 0.676, 0.7322, 0.7261], ["Dy", 0.1729, 0.0476, 0.6287], ["O", 0.7698, 0.2453, 0.2972], ["O", 0.9445, 0.7278, 0.3458], ["Dy", 0.4275, 0.1803, 0.621], ["Si", 0.587, 0.7601, 0.831], ["O", 0.3466, 0.5602, 0.3757], ["Dy", 0.3297, 0.9361, 0.8586], ["O", 0.7077, 0.7951, 0.1803], ["O", 0.3151, 0.0706, 0.5146], ["O", 0.4137, 0.5709, 0.1021], ["O", 0.5215, 0.5559, 0.5806], ["O", 0.3205, 0.5552, 0.7306], ["O", 0.9006, 0.8001, 0.9416], ["Dy", 0.4981, 0.4423, 0.7426], ["O", 0.6759, 0.289, 0.0081], ["O", 0.6869, 0.436, 0.7583], ["O", 0.4224, 0.4341, 0.9096], ["Dy", 0.4824, 0.4267, 0.4268], ["Dy", 0.2398, 0.7098, 0.4269], ["Dy", 0.767, 0.4346, 0.247], ["O", 0.1848, 0.4906, 0.0141], ["O", 0.2705, 0.8043, 0.7072], ["Si", 0.1316, 0.821, 0.7198], ["O", 0.1293, 0.5907, 0.5176], ["O", 0.0442, 0.8548, 0.1763], ["Dy", 0.8025, 0.4156, 0.9219]]}, "structure_after_r2scan": {"lattice_angstrom": [[11.587, 0.391, -0.081], [0.391, 11.689, 0.048], [-0.081, 0.048, 11.454]], "sites_fractional": [["O", 0.2138, 0.8791, 0.3378], ["Dy", 0.2772, 0.2418, 0.3918], ["Dy", 0.6369, 0.1627, 0.4075], ["Dy", 0.2679, 0.5331, 0.2046], ["O", 0.9273, 0.0781, 0.9913], ["O", 0.8902, 0.3096, 0.7628], ["O", 0.6966, 0.046, 0.0591], ["Dy", 0.8189, 0.1779, 0.1199], ["Dy", 0.0433, 0.6399, 0.9708], ["Dy", 0.5299, 0.4219, 0.0659], ["O", 0.2229, 0.9829, 0.0153], ["O", 0.0292, 0.336, 0.5721], ["Dy", 0.9466, 0.562, 0.4382], ["Dy", 0.2547, 0.345, 0.9327], ["O", 0.8771, 0.595, 0.6097], ["O", 0.1222, 0.3613, 0.7785], ["O", 0.7596, 0.5181, 0.4086], ["O", 0.6985, 0.5182, 0.0609], ["Dy", 0.1935, 0.4644, 0.6271], ["O", 0.5078, 0.6635, 0.8492], ["Dy", 0.2304, 0.8394, 0.1421], ["Dy", 0.7149, 0.5141, 0.5931], ["O", 0.1315, 0.8431, 0.5994], ["O", 0.6938, 0.0752, 0.8048], ["O", 0.8823, 0.5744, 0.8918], ["Dy", 0.7737, 0.6853, 0.0455], ["O", 0.5237, 0.249, 0.7659], ["Dy", 0.881, 0.7177, 0.75], ["O", 0.0573, 0.0883, 0.4785], ["Dy", 0.813, 0.9596, 0.9208], ["O", 0.459, 0.2432, 0.3946], ["O", 0.0596, 0.1549, 0.7258], ["Dy", 0.3392, 0.6186, 0.9097], ["O", 0.5854, 0.0871, 0.5756], ["O", 0.5996, 0.9938, 0.313], ["O", 0.948, 0.65, 0.1404], ["O", 0.0002, 0.1813, 0.239], ["Dy", 0.0869, 0.0872, 0.9139], ["O", 0.9593, 0.408, 0.3191], ["O", 0.2085, 0.7169, 0.0087], ["O", 0.8124, 0.1532, 0.5432], ["Si", 0.0195, 0.292, 0.7088], ["Dy", 0.93, 0.2411, 0.4139], ["O", 0.6274, 0.338, 0.5423], ["Si", 0.0099, 0.735, 0.2311], ["O", 0.1668, 0.2149, 0.0253], ["Dy", 0.0685, 0.0141, 0.3008], ["O", 0.3138, 0.0895, 0.7543], ["O", 0.0782, 0.7061, 0.783], ["Dy", 0.7118, 0.2355, 0.6905], ["O", 0.7602, 0.8794, 0.5228], ["O", 0.1422, 0.676, 0.2558], ["Dy", 0.3823, 0.9537, 0.3746], ["O", 0.3418, 0.3491, 0.5759], ["O", 0.3821, 0.8069, 0.4988], ["O", 0.1368, 0.9356, 0.7985], ["O", 0.2269, 0.3625, 0.2557], ["O", 0.5083, 0.8683, 0.7627], ["O", 0.8879, 0.9971, 0.3566], ["Dy", 0.4346, 0.7087, 0.6473], ["O", 0.4596, 0.0192, 0.9873], ["O", 0.8882, 0.3476, 0.0808], ["O", 0.8567, 0.9147, 0.7293], ["O", 0.257, 0.0983, 0.2784], ["O", 0.4159, 0.2592, 0.0373], ["Dy", 0.0593, 0.3379, 0.1608], ["Dy", 0.6649, 0.9419, 0.6701], ["Dy", 0.9075, 0.9878, 0.5532], ["Dy", 0.5683, 0.159, 0.9363], ["O", 0.6458, 0.8179, 0.9505], ["O", 0.5708, 0.419, 0.2519], ["Dy", 0.5764, 0.9225, 0.1272], ["Dy", 0.767, 0.8694, 0.3403], ["O", 0.3971, 0.9098, 0.1867], ["Dy", 0.3244, 0.1124, 0.1047], ["O", 0.6849, 0.7341, 0.7344], ["Dy", 0.1775, 0.0349, 0.6223], ["O", 0.7678, 0.2481, 0.2983], ["O", 0.9361, 0.7375, 0.3506], ["Dy", 0.426, 0.1749, 0.6257], ["Si", 0.5902, 0.7673, 0.8339], ["O", 0.3446, 0.5684, 0.3746], ["Dy", 0.3442, 0.9443, 0.862], ["O", 0.7034, 0.7871, 0.1848], ["O", 0.3133, 0.0807, 0.5088], ["O", 0.4018, 0.5669, 0.0866], ["O", 0.5317, 0.5607, 0.5768], ["O", 0.3243, 0.5659, 0.7045], ["O", 0.8949, 0.7874, 0.9418], ["Dy", 0.4859, 0.4314, 0.7219], ["O", 0.6775, 0.2858, 0.0094], ["O", 0.6751, 0.4248, 0.7628], ["O", 0.4052, 0.4399, 0.891], ["Dy", 0.491, 0.4382, 0.4201], ["Dy", 0.2254, 0.7165, 0.4378], ["Dy", 0.7609, 0.433, 0.2409], ["O", 0.1572, 0.4764, 0.0296], ["O", 0.2919, 0.7804, 0.7702], ["Si", 0.1536, 0.8087, 0.7382], ["O", 0.1203, 0.5834, 0.5056], ["O", 0.0323, 0.8611, 0.1785], ["Dy", 0.7989, 0.4151, 0.9183]]}, "run_times": ["r²SCAN and HSE06 on the channel's crystal in our DFT code (4 atoms): 11 s on 16 vCPUs (Intel Xeon).", "melt, quench and vibrations of the glass with PET-MAD, 6 runs (102 atoms): 1,871 to 2,344 s each on 4 vCPUs (AMD EPYC, Intel Xeon).", "r²SCAN relaxation of the glass in our DFT code, 6 runs (102 atoms): 235 to 372 s each on 16 vCPUs (AMD EPYC, Intel Xeon).", "levels of the glass in our DFT code, once with HSE06 and twice with dielectric-dependent PBE0, 6 runs (102 atoms): 291 to 630 s each on 16 vCPUs (AMD EPYC, Intel Xeon).", "melt and quench of the insulator on the channel with PET-MAD, 10 runs (279 atoms): 554 to 1,797 s each on 16 vCPUs (AMD EPYC, Intel Xeon).", "r²SCAN relaxation of the stack in our DFT code, 10 runs (369 atoms): 335 to 1,043 s each on 16 vCPUs (Intel Xeon)."]}